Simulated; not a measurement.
{"formula": "Y3Zn2Al", "space_group": "P-3m1", "property": "electric field gradients and quadrupole couplings", "method": {"name": "r²SCAN", "program": "dft", "known_error": "In our tests on 74 crystals, 83 quadrupole couplings of various elements lay typically 10% from the measured ones, and within 25% four times in five, though small ones can be far off."}, "notes": ["The gradients are for atoms at rest. Vzz is the tensor's principal value of largest size. A coupling is the size of eQVzz/h, for the isotope's tabulated quadrupole moment Q (Stone, IAEA, INDC(NDS)-0833, 2021). A site's number counts its element's sites in the structure's order."], "caution": "Some of these results are doubtful; see the notes after them.", "structure": {"cell": {"a": 5.068, "c": 12.407}, "sites": [["Y", "2c", 0, 0, 0.2472], ["Y", "2d", "1/3", "2/3", 0.0803], ["Y", "2d", "1/3", "2/3", 0.5831], ["Zn", "1a", 0, 0, 0], ["Zn", "1b", 0, 0, 0.5], ["Zn", "2d", "1/3", "2/3", 0.8324], ["Al", "2d", "1/3", "2/3", 0.3329]], "relaxed_in": "r²SCAN", "starting_structure": "a calculated one from the Alexandria database"}, "values": {"sites": {"Y1": {"Vzz_1e21_V_per_m2": null}, "Y2": {"Vzz_1e21_V_per_m2": 0.14, "asymmetry": 0.0}, "Y3": {"Vzz_1e21_V_per_m2": -0.35, "asymmetry": 0.0}, "Zn1": {"Vzz_1e21_V_per_m2": 0.54, "asymmetry": 0.0, "isotope": "67Zn", "quadrupole_coupling_size_MHz": 1.61, "highest_NQR_line_MHz": 0.482}, "Zn2": {"Vzz_1e21_V_per_m2": null}, "Zn3": {"Vzz_1e21_V_per_m2": -0.06, "asymmetry": 0.0, "isotope": "67Zn", "quadrupole_coupling_size_MHz": 0.17, "highest_NQR_line_MHz": 0.051}, "Al": {"Vzz_1e21_V_per_m2": -0.08, "asymmetry": 0.0, "Vzz_axis": "along c (towards a neighbouring Y)", "isotope": "27Al", "quadrupole_coupling_size_MHz": 0.287, "highest_NQR_line_MHz": 0.086}}}, "ground_state": {"method": "r²SCAN", "program": "dft", "energy_above_hull_meV_per_atom": 5, "magnetic_order": "none"}, "notes_on_the_results": {"notes": ["In 10²¹ V/m², Vzz comes out as −0.06 (asymmetry 0.00) at Y1 and −0.12 (asymmetry 0.00) at Zn2. That isn't given as a value, since it changes much with the k-points.", "At Al, a coarser mesh of k-points changes the gradient by 14%.", "By Löwdin's projections, Al's p orbital along the axis of Vzz holds 0.93 electrons, and the two across it 0.93 each on average. These counts move charge from anions to cations, so they compare only between sites with like neighbours, and to about 0.03 electron. In our tests an imbalance of under 0.2 electron followed the gradient poorly.", "At Y2, Y3, Zn1 and Zn3, a coarser mesh of k-points may change the gradient by up to a quarter, or by 0.04 × 10²¹ V/m² where it is small."]}, "run_times": {"this_property": ["r²SCAN single point with electric field gradients (12 atoms, 845 k-points): 12 s on 16 vCPUs (AMD EPYC).", "r²SCAN single point with electric field gradients (12 atoms, 400 k-points): 20 s on 4 vCPUs (AMD EPYC).", "r²SCAN single point (12 atoms, 400 k-points): 27 s on 4 vCPUs (AMD EPYC).", "Together these used 6.3 vCPU-minutes."]}}